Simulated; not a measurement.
{"formula": "ZrVCo4", "space_group": "F-43m", "property": "Bader charges", "method": {"name": "r²SCAN, with Bader's analysis of the density", "program": "our DFT code", "known_error": "In our tests on over 100 crystals, our DFT code's and VASP's mean charges of an element differed by 0.01 e in the median, and by about 0.3 e at most, in perchlorates, where our DFT code's match a calculation with all the electrons."}, "notes": ["A Bader charge is not an oxidation state: in a salt it's usually smaller, and in an alloy it also counts how the atoms share the space.", "Our own script averages the atoms' charges, and gives any maximum of the density on a bond between two like atoms of a non-metal or metalloid to those atoms.", "Electrons between the atoms, as in an electride, count as an atom's unless the density has a maximum there.", "The remaining notes are on the crystal's structure and ground state.", "r²SCAN puts the magnetic metals Cr, Fe and Co too low in energy beside many of their compounds, so one that has been made can seem unstable, most of all where that element is among its competing phases.", "r²SCAN can give a metal moments that are too large, or that the real one lacks, and can choose the wrong order."], "structure": {"cell": {"a": 6.788}, "sites": [["Zr", "4a", 0, 0, 0], ["V", "4c", 0.25, 0.25, 0.25], ["Co", "16e", 0.6244, 0.6244, 0.6244]], "relaxed_in": "r²SCAN", "starting_structure": "a calculated one from the Alexandria database"}, "values": {"mean_charges_e": {"Zr": 1.49, "V": 0.79, "Co": -0.57}, "mean_basin_volumes_Å3": {"Zr": 13.1, "V": 12.0, "Co": 13.3}}, "ground_state": {"method": "r²SCAN", "program": "our DFT code", "energy_above_hull_meV_per_atom": 89, "magnetic_order": "ferromagnetic"}, "run_times": {"this_property": ["Our DFT code, r²SCAN single point with Bader charges (6 atoms, 11×11×11 k-mesh, spin-polarised): 98 s on 4 vCPUs (Intel Xeon)."]}}